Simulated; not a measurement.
{"formula": "BaLaAl", "space_group": "Imm2", "property": "relaxed structure and formation energy", "method": {"name": "r²SCAN", "program": "dft", "known_error": "On alloys and other crystals with few anions or none in our tests, it missed measured formation enthalpies by 0.05 eV per atom and volumes by 1.5% on average. Its competing phases and elements may have used any of our builds. Put on one zero, their energies agreed within 0.13 meV per atom in nine of ten, but about one magnetic run in fifty ended in another state."}, "notes": ["A learned potential took the relaxation's first steps, and DFT finished it. No distortion of lower symmetry was looked for, except any that an order of spins or orbitals brings, so the crystal may be unstable against one.", "The hull is built from a list of measured and predicted phases of these elements, in the same method. Most of those were relaxed by a learned potential and then loosely by DFT, which in a few left the potential's cell as it was.", "The states at the Fermi level are averaged over about 0.1 eV.", "A label such as Ba1 counts that element's sites, in the structure's order.", "The formation energy is relative to bcc Ba, double hcp La and fcc Al.", "Our list of phases has no other structure of this formula, so none was compared.", "r²SCAN can give a metal moments that are too large, or that the real one lacks, and can choose the wrong order."], "caution": "Some of these results are doubtful; see the notes after them.", "structure": {"cell": {"a": 4.237, "b": 4.837, "c": 23.462}, "sites": [["Ba", "2a", 0, 0, 0], ["Ba", "2a", 0, 0, 0.3583], ["La", "2a", 0, 0, 0.6182], ["La", "2b", 0, 0.5, 0.2465], ["Al", "2a", 0, 0, 0.1538], ["Al", "2b", 0, 0.5, 0.7245]], "relaxed_in": "r²SCAN", "before_relaxation": {"source": "a calculated one from the Alexandria database", "space_group": "Imm2", "cell": {"a": 4.203, "b": 4.82, "c": 23.215}, "sites": [["Ba", "2a", 0, 0, 0], ["Ba", "2a", 0, 0, 0.3622], ["La", "2a", 0, 0, 0.6173], ["La", "2b", 0, 0.5, 0.2472], ["Al", "2a", 0, 0, 0.1531], ["Al", "2b", 0, 0.5, 0.7263]]}}, "values": {"formation_energy_eV_per_atom": -0.225, "energy_above_hull_meV_per_atom": 86, "cohesive_energy_eV_per_atom": 3.41, "band_gap_eV": 0.0, "states_at_fermi_level_per_eV_per_atom": 0.7, "unenhanced_sommerfeld_coefficient_mJ_per_K2_per_mol_of_atoms": 1.66, "density_g_per_cm3": 4.19, "volume_Å3_per_atom": 40.07, "magnetic_order": "antiferromagnetic", "kind_of_order_is_decided_in_this_method": false, "net_moment_μB_per_formula_unit": 0.0, "dimensions_of_bonding": 3, "is_polar": true, "nearest_neighbours_Å": {"Al–Al": 2.69, "La–Al": 3.25, "Ba–La": 3.57, "Ba–Al": 3.61}, "neighbours": {"Ba1": "1 Al at 3.61 Å, 6 Ba (2 at 4.24 and 4 at 4.63 Å) and 4 La at 4.25 Å", "Ba2": "2 La at 3.57 Å, 2 Al at 3.79 Å and 6 Ba (2 at 4.24 and 4 at 4.63 Å)", "La1": "6 Al (4 at 3.32 and 2 at 3.47 Å), 2 La at 3.68 Å and 4 Ba at 4.25 Å [2 more La at 4.24 Å]", "La2": "6 Al (2 at 3.25 and 4 at 3.26 Å), 2 Ba at 3.57 Å and 2 La at 3.68 Å", "Al1": "2 Al at 2.69 Å (104° apart), 6 La (2 at 3.25 and 4 at 3.32 Å) and 1 Ba at 3.61 Å", "Al2": "2 Al at 2.69 Å (104° apart), 6 La (4 at 3.26 and 2 at 3.47 Å) and 2 Ba at 3.79 Å"}, "lowest_mixture_of_other_formulas": [{"formula": "LaAl", "space_group": "Cmcm", "share_of_atoms": 0.667, "formation_energy_eV_per_atom": -0.466, "structure_is_from": "the Materials Project"}, {"formula": "Ba", "share_of_atoms": 0.333}], "energy_above_that_mixture_meV_per_atom": 86}, "notes_on_the_results": {"notes": ["The magnetic order is undecided, since the lowest states are too close to rank with confidence."]}, "run_times": {"relaxation_and_ground_state": ["The learned potential PET-MAD, first guess at the structure, which DFT may not use (6 atoms): 16 s on 4 vCPUs (AMD EPYC).", "r²SCAN single point, 6 runs (6 atoms): from 16 s (200 k-points, light settings) to 2.0 min (288 k-points, spin-polarised, light settings) on 4 vCPUs (Intel Xeon), summing to 6.8 min.", "r²SCAN single point, 7 runs (spin-polarised, light settings): from 27 s (12 atoms, 100 k-points) to 89 s (24 atoms, 72 k-points) on 16 vCPUs, summing to 7.2 min.", "r²SCAN relaxation, 5 runs (spin-polarised): from 42 s (6 atoms, 400 k-points, 5 steps) to 3.8 min (24 atoms, 100 k-points, 5 steps) on 16 vCPUs, summing to 9.5 min.", "r²SCAN single point with band energies (24 atoms, 100 k-points, bands at 89 k-points, spin-polarised): 5.9 min on 16 vCPUs (Intel Xeon).", "Together these used 6.5 vCPU-hours."]}}